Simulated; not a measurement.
{"what": "One F atom of 5 eV hits a monolayer of MoS₂, along the normal, as an ion from a plasma would", "aimed_at": "point 1 of an evenly scattered sequence", "series": "Other records change one of the energy, the projectile, the angle, the aim and the surface.", "method": "Born–Oppenheimer dynamics on r²SCAN forces from plane-wave PAW DFT in VASP, at a cutoff of 400 eV, with the PAW files S_GW, Mo_sv_GW and F_GW_new, the Γ point, Gaussian smearing of 0.08 eV and no dipole correction. Our script moved the atoms by velocity Verlet, with a varying time step. The slab was relaxed in r²SCAN, to forces of 0.01 eV/Å, and starts at rest, with no thermal or zero-point motion. The F arrives as a neutral atom with 5 eV far from the surface, and stands for an ion that has been neutralised on its way in. It starts spin-polarised, and the total spin is free to change. Atoms over 7.1 Å to the side of the first contact have a weak friction, which takes up what would have spread sideways, unless the projectile has touched them or they're off their sites. Spin-polarised states are tried as atoms come loose. They're also tried every 70 steps while a bond is broken. From 252 fs on, up to 32 more trials come every four steps while a recoil of B, C, N, O, S, Se, Mo or W that has been torn from its bonds has no moment, or has come back with a high spin (when a lower one is tried), and up to 20 of them every ten steps while a bond is broken and there's no spin. A torn recoil counts as loose. If a trial's state is lower, and the atom or group that gains the moment is loose, that gets the difference back as motion, having been pulled back by too high a state. Otherwise the difference is lost. Whatever comes clear of the slab is taken out of the cell, and its energy is corrected for the rest of its way by calculating it and the slab apart. The run ends 60 fs after the last atom had 1 eV or was on its way out, or at a limit of time or steps. It goes on for up to 510 fs after the hardest collision while a halogen, or a projectile heavier than He, is driven in and most of the energy is potential, since it may then rebound. If a bond has changed, or the slab has gained or lost an atom, it's then relaxed with its back held, which is a sudden quench. Any fall to another spin state that VASP made by itself, between trials, counts in the total's error.", "surface": "The sheet has the bulk crystal's lattice, and hangs free. For this impact it was repeated sideways, to 2.25 times the area. The cell is Mo₃₆S₇₂, over 314 Å², and 3.1 Å thick.", "known_errors": "This is one trajectory, and no yield or mean. The first collision changes smoothly with the aim and the energy, but what leaves and what damage stays can change wholly with a shift of a few tenths of an Å, as a real surface's vibrations would bring. The surface is undamaged, where one under a plasma is soon disordered. The electrons stay in their ground state, so an ion's neutralisation energy and any heating of the electrons are left out. Along the part of its path that lies no more than 1 Å outside the slab, Lindhard and Scharff's formula puts the projectile's loss to them at 0.3 eV (5% of its energy), which is only a rough guide for so slow an atom. The usual cells' sizes and frictions were tested with the learned potential NEP89 and a ZBL repulsion, on 780 impacts of Ar at 25 to 75 eV on 13 surfaces, against cells of about 800 to 1,500 atoms, which for the amorphous ones were wider but no deeper. The projectile's fate was the same in 97%, and the energy that it kept differed by a mean 0.4% of the impact's. Where either cell lost an atom off its top, both lost as many in about 70%. The counts of broken bonds differed by 28% of their mean. The sheet has no substrate, which would stiffen it, and could catch or send back what passes through. This sort of impact hasn't been checked against measurements.", "depths": "Depths count down from the host's top, which is the highest atom of its own elements in the slab at rest, outside any loose molecule, and are negative above that. Bonds are judged by distance.", "first_atoms_near_the_line_of_flight_in_r²SCAN": [{"atom": "S", "depth_Å": 0.0, "off_the_line_by_Å": 1.44, "bonded_to": "3 Mo", "its_shortest_bond_Å": 2.4, "Bader_charge_e": -0.65}, {"atom": "S", "depth_Å": 0.0, "off_the_line_by_Å": 1.89, "bonded_to": "3 Mo", "its_shortest_bond_Å": 2.4, "Bader_charge_e": -0.65}, {"atom": "Mo", "depth_Å": 1.56, "off_the_line_by_Å": 1.42, "bonded_to": "6 S", "its_shortest_bond_Å": 2.4, "Bader_charge_e": 1.29}, {"atom": "Mo", "depth_Å": 1.56, "off_the_line_by_Å": 1.91, "bonded_to": "6 S", "its_shortest_bond_Å": 2.4, "Bader_charge_e": 1.29}], "outcome_in_r²SCAN": "The F stays, and once relaxed lies 1.8 Å above the host's top, bonded to 1 S (1.87 Å). Nothing leaves within 702 fs. Once relaxed, the slab's remaining atoms are within 0.1 Å of their places, and no bond between them is broken or new.", "the_trajectory_in_r²SCAN": {"fs": 702, "steps": 237, "the_projectile's_greatest_depth_Å": -0.31, "its_closest_approaches_Å": {"Mo": 2.45, "S": 1.42}, "greatest_kinetic_energy_of_one_of_the_slab's_atoms_eV": {"S": {"in_the_trajectory": 1.18, "from_a_head-on_collision_of_two_free_atoms": 4.67}, "Mo": {"in_the_trajectory": 0.66, "from_a_head-on_collision_of_two_free_atoms": 2.76}}, "where_the_energy_is_at_the_end_eV": {"the_motion_of_all_that_left": 0.0, "the_motion_of_all_that_stayed": 2.53, "potential_energy": 0.57, "taken_up_by_friction": 1.71, "lost_by_the_total's_error": 0.18}, "some_steps": {"columns": ["fs", "the projectile's depth, Å", "its kinetic energy, eV", "its nearest atom, Å", "the slab's kinetic energy, eV", "the potential energy, eV"], "rows": [[1.2, -2.91, 5.45, "S 3.24", 0.0, -0.46], [9.6, -2.28, 5.67, "S 2.69", 0.0, -0.68], [17.8, -1.65, 5.88, "S 2.17", 0.01, -0.92], [26.1, -1.02, 5.06, "S 1.68", 0.05, -0.14], [35.0, -0.51, 1.55, "S 1.42", 0.49, 2.97], [39.7, -0.38, 0.89, "S 1.53", 1.31, 2.76], [65.5, -0.47, 0.61, "S 2.09", 1.45, 2.95], [87.8, -0.99, 1.0, "S 2.04", 1.78, 2.23], [199.4, -3.07, 0.43, "S 3.20", 2.84, 1.62], [353.1, -2.06, 0.6, "S 2.73", 2.34, 1.36], [492.5, -2.16, 0.23, "S 2.23", 2.09, 1.6], [691.9, -1.51, 0.23, "S 1.63", 1.95, 0.97]]}}, "the_hardest_collision": {"about": "The step with the greatest force on the projectile, before anything had left. Its potential energy counts from the slab at rest and the projectile far away, and is a single point in each method on r²SCAN's structures.", "fs": 35.0, "depth_Å": -0.51, "nearest_atom": "S", "distance_Å": 1.42, "r²SCAN_force_eV_per_Å": 12.1, "the_projectile's_kinetic_energy_eV": 1.55, "potential_energy_eV": {"r²SCAN": 2.97, "r²SCAN+rVV10": 2.87, "PBEsol": 2.23, "RPBE": 3.44, "HSE06": 3.05}, "the_methods'_spread": "1.21 eV, which is 24% of the impact's energy"}, "afterwards": {"about": "The slab was relaxed in r²SCAN to forces of 0.04 eV/Å, which can leave a few tenths of an eV of strain. The lasting energy is that of this slab over the untouched slab's and the free projectile's. The other methods' are single points on r²SCAN's structures. One k-point couples the damage to its periodic images, so each method's value includes +0.00 eV, by which a shifted 2×2 mesh changes r²SCAN's on the same structures. Places are given less the layer's own drift and ripples.", "lasting_energy_eV (negative is downhill)": {"r²SCAN": -1.3, "r²SCAN+rVV10": -1.37, "PBEsol": -1.89, "RPBE": -1.33}, "methods_on_its_sign": "they agree", "net_moment_before_and_after_μB": [0.0, 1.0], "the_projectile's_place": "-5.58 3.89 1.78"}, "starting_structure": {"about": "36 atoms at and beneath the first contact, relaxed in r²SCAN. All places are in Cartesian Å, with x and y from the aim, and z from the host's top. The line of flight crosses x = y = 0 at z = 2.00.", "cell": [[-19.039, 0.0, 0.0], [-9.52, -16.488, 0.0], [0.0, 0.0, 17.1]], "r²SCAN_gap_on_these_k-points_eV": 1.78, "atoms": ["S 0.26 -1.41 0.00", "S -1.33 1.34 0.00", "S 1.84 1.34 0.00", "S -2.92 -1.41 0.00", "S 3.43 -1.41 0.00", "S 0.26 4.08 0.00", "S -1.33 -4.16 0.00", "S 1.84 -4.16 0.00", "S -4.50 1.34 0.00", "S -2.92 4.08 0.00", "S 5.02 1.34 0.00", "S 3.43 4.08 0.00", "Mo -1.33 -0.50 -1.56", "Mo 1.84 -0.50 -1.56", "Mo 0.26 2.25 -1.56", "Mo 0.26 -3.25 -1.56", "Mo -2.92 2.25 -1.56", "Mo 3.43 2.25 -1.56", "Mo -2.92 -3.25 -1.56", "Mo -4.50 -0.50 -1.56", "Mo 3.43 -3.25 -1.56", "Mo 5.02 -0.50 -1.56", "Mo -1.33 5.00 -1.56", "Mo 1.84 5.00 -1.56", "S 0.26 -1.41 -3.11", "S -1.33 1.33 -3.11", "S 1.84 1.33 -3.11", "S -2.92 -1.41 -3.11", "S 3.43 -1.41 -3.11", "S 0.26 4.08 -3.11", "S -1.33 -4.16 -3.11", "S 1.84 -4.16 -3.11", "S -4.50 1.33 -3.11", "S -2.92 4.08 -3.11", "S 5.02 1.33 -3.11", "S 3.43 4.08 -3.11"]}, "run_times": ["r²SCAN relaxation in VASP (108 atoms): 1,553 s on 32 vCPUs (AMD EPYC).", "single points of a free atom or molecule in VASP, in several spin states (r²SCAN) (1 atoms): 80 s on 16 vCPUs (AMD EPYC).", "a leg of a r²SCAN trajectory in VASP, 19 runs (109 atoms): 6,047 to 14,214 s each on 32 vCPUs (AMD EPYC, Intel Xeon).", "single points in VASP (r²SCAN, r²SCAN+rVV10, PBEsol, RPBE), 3 runs (108 to 109 atoms): 1,070 to 1,312 s each on 32 vCPUs (AMD EPYC, Intel Xeon).", "single points of a free atom or molecule in VASP, in several spin states (r²SCAN, r²SCAN+rVV10, PBEsol, RPBE) (1 atoms): 267 s on 16 vCPUs (AMD EPYC).", "r²SCAN relaxation in VASP, after an impact (109 atoms): 5,865 s on 32 vCPUs (Intel Xeon).", "single point in VASP (r²SCAN), 2 runs (108 to 109 atoms): 1,267 to 4,419 s each on 32 vCPUs (AMD EPYC, Intel Xeon).", "r²SCAN single point in VASP, with Bader's charges by critic2 (108 atoms): 309 s on 32 vCPUs (AMD EPYC).", "single points in VASP (r²SCAN, HSE06), 2 runs (108 to 109 atoms): 3,628 to 9,091 s each on 32 vCPUs (AMD EPYC).", "single points of a free atom or molecule in VASP, in several spin states (r²SCAN, HSE06) (1 atoms): 65 s on 16 vCPUs (AMD EPYC)."]}